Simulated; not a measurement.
{"formula": "Rb2Cu(CO3)2", "space_group": "C2/m", "property": "effective masses", "method": {"name": "r²SCAN without spin–orbit coupling or phonons, as the bare bands' conductivity masses, averaged over each edge's carriers at 300 K", "program": "The DFT code and BoltzTraP2 26.3.1", "known_error": "We have no test on magnets or on bands as narrow as its holes', whose masses depend strongly on the functional, and whose real carriers often hop as small polarons."}, "notes": ["A carrier's mass is the harmonic mean over directions.", "The distance to the next band is the least at one k-point, among the states within 0.1 eV of the edge.", "The moments are held in their order, which a real crystal may have lost at 300 K. Another order, even of nearly the same energy, can halve or double a heavy mass.", "Values are capped at 50 mₑ. A heavier mass is only rough, and the interpolation's noise can make it far too light.", "The remaining notes are on the crystal's structure and ground state.", "r²SCAN can choose the wrong magnetic order, or give one to a crystal that really has none."], "caution": "Some of these results are doubtful; see the notes after them.", "values": {"electron_mass_mₑ": 2.8, "electron_masses_by_direction_mₑ": {"along b": 0.94, "at 11° from the normal to the ab plane": "over 50", "at 11° from a": "over 50"}, "electron_density_of_states_mass_mₑ": 13, "effective_density_of_conduction_states_at_300_K_per_cm3": 1.1e+21, "distance_to_the_next_conduction_band_of_its_spin_eV": 2.89, "hole_mass_mₑ": 3.7, "hole_masses_by_direction_mₑ": {"along b": 1.3, "at 10° from a": "over 50", "at 10° from the normal to the ab plane": "over 50"}, "hole_density_of_states_mass_mₑ": 10, "effective_density_of_valence_states_at_300_K_per_cm3": 8.1e+20, "distance_to_the_next_valence_band_of_its_spin_eV": 0.2}, "structure": {"cell": {"a": 11.832, "b": 4.912, "c": 6.526, "beta": 117.19}, "sites": [["Rb", "4i", 0.1895, 0, 0.6906], ["Cu", "2a", 0, 0, 0], ["C", "4i", 0.495, 0, 0.2101], ["O", "4i", 0.3795, 0, 0.1599], ["O", "8j", 0.06, 0.2746, 0.2404]], "relaxed_in": "r²SCAN", "starting_structure": "a calculated one from the Alexandria database"}, "ground_state": {"method": "r²SCAN", "program": "dft", "energy_above_hull_meV_per_atom": 9, "magnetic_order": "antiferromagnetic"}, "notes_on_the_results": {"notes": ["Electrons: 0.94 mₑ along b, 1600 at 11° from the normal to the ab plane and 4800 at 11° from a, with a harmonic mean of 2.83. Their density-of-states mass, with all bands and valleys, is 12.7 mₑ. At the edge's own wavevector, the next band of its spin lies 3.55 eV higher. Among the states within 0.1 eV of the edge, that vertical distance falls to about 2.89 eV.", "Holes: 1.27 mₑ along b, 60 at 10° from a and 170 at 10° from the normal to the ab plane, with a harmonic mean of 3.70. Their density-of-states mass, with all bands and valleys, is 10.1 mₑ. At the edge's own wavevector, the next band of its spin lies 0.32 eV lower. Among the states within 0.1 eV of the edge, that vertical distance falls to about 0.20 eV.", "HSE06 puts a band edge in another valley, so the masses may differ from these.", "The gap of these bands, 1.63 eV, is well under HSE06's, 3.74, but HSE06 can overstate the gaps of such compounds, so either may be the nearer.", "The magnetic cell is twice as large as the crystal's primitive cell. That folds the bands, so the next band can be the same one, brought from another wavevector.", "The remaining notes are on the crystal's structure and ground state.", "The crystal lies 9 meV per atom above another structure of this formula, one built by analogy with a form of K₂CuC₂O₆, in space group Fdd2.", "Without a U, the gap in r²SCAN of a compound with moments on an open d shell can be several times too narrow."]}, "run_times": {"this_property": ["r²SCAN single point with band energies, 5 runs (22 atoms, 120 k-points, spin-polarised): from 30 s (bands at 273 k-points) to 59 s (bands at 320 k-points) on 16 vCPUs (AMD EPYC), summing to 3.7 min.", "BoltzTraP2, band interpolation and Boltzmann transport (22 atoms, 10 bands, 624 irreducible k-points): 9 s on 4 vCPUs (Intel Xeon).", "Together these used 60 vCPU-minutes."]}}